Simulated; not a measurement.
{"formula": "Ba2HOI", "space_group": "C2/m", "property": "spin–orbit splittings at the band edges", "method": {"name": "r²SCAN with spin–orbit coupling", "program": "dft", "known_error": "In our tests on 11 semiconductors with no atom heavier than tellurium, r²SCAN's split-off energies were typically 5% under the measured ones (in Carrier and Wei, arXiv:cond-mat/0403409), while its gaps are usually too narrow, and its spin splittings have had only one test against measurement (Sakano et al., arXiv:1205.3005)."}, "notes": ["The bands, and so the gap, were made self-consistent with spin–orbit coupling, with no atom moved.", "The crystal has an inversion, which with time reversal keeps every level twofold, so no band's spins are split.", "Coordinates of k are in the reciprocal axes of the conventional cell.", "The remaining notes are on the crystal's structure and ground state.", "The gap in r²SCAN+rVV10 is typically 20 to 30% too narrow, by our tests."], "structure": {"cell": {"a": 14.122, "b": 4.338, "c": 10.561, "beta": 119.75}, "sites": [["Ba", "4i", 0.0406, 0, 0.3077], ["Ba", "4i", 0.3498, 0, 0.942], ["O", "4i", 0.4654, 0, 0.8213], ["H", "4i", 0.1505, 0, 0.9279], ["I", "4i", 0.33, 0, 0.3613]], "relaxed_in": "r²SCAN+rVV10", "starting_structure": "a calculated one from the Alexandria database"}, "values": {"r²SCAN_gap_without_the_coupling_eV": 3.31, "r²SCAN_gap_with_the_coupling_eV": 3.3, "valence_top_at": "zone-boundary point k = (0.5, 0.5, −0.5)", "conduction_bottom_at": "Γ", "valence_spin_splitting_meV": 0, "valence_spin_splitting_coefficient_α_eV_Å": 0, "conduction_spin_splitting_meV": 0, "conduction_spin_splitting_coefficient_α_eV_Å": 0}, "ground_state": {"method": "r²SCAN+rVV10", "program": "dft", "energy_above_hull_meV_per_atom": 4, "magnetic_order": "none"}, "notes_on_the_results": {"notes": ["Without the coupling, neither edge is a threefold level that lies clear of the other bands, so no split-off energy is given."]}, "run_times": {"this_property": ["r²SCAN single point, 2 runs (10 atoms): 10 s (36 k-points) and 26 s (144 k-points) on 4 vCPUs (Intel Xeon).", "r²SCAN single point with band energies (10 atoms, 36 k-points, bands at 86 k-points): 14 s on 16 vCPUs (Intel Xeon).", "r²SCAN single point with band energies, 2 runs (10 atoms, 36 k-points): 5 s (bands at 11 k-points) and 9 s (bands at 38 k-points) on 4 vCPUs (AMD EPYC).", "r²SCAN+SOC single point with band energies (10 atoms, 36 k-points, with a search for the band edges over many further k-points): 19 s on 16 vCPUs (Intel Xeon).", "Together these used 12 vCPU-minutes."]}}